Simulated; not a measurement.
{"formula": "AuCd", "space_group": "Pmma", "property": "Seebeck coefficient against doping and temperature", "of": {"carriers": "holes"}, "method": {"name": "Boltzmann equation at a constant relaxation time, on HSE06's bands with spin–orbit coupling, as our own script fitted them to its levels and r²SCAN's", "program": "The DFT code and BoltzTraP2 26.3.1", "known_error": "In our tests on five undoped semimetals at 300 K, it had the wrong sign in two, and missed the measured coefficients by 8 to 79 μV/K, while it gave another, Fe₂VAl, a false gap of about 1 eV. In later tests with the DFT code on ScAs and WSi₂, whose bands overlap by over 1 eV, it had the right signs, and missed their small coefficients by up to 7 μV/K. Our only test on a doped crystal whose bands overlap by over 0.1 eV in r²SCAN was Cu₃SbSe₄, which is really a semiconductor, and there it missed measured coefficients by up to 370 μV/K."}, "notes": ["Each mass is that of one parabolic band with as many holes and the same conductivity or Seebeck coefficient. Those are of the holes alone, and count the undoped crystal's own among them. The Seebeck mass is null where no such band was found.", "The values without an axis are for grains of all orientations side by side.", "While one sign of carrier conducts, the coefficient depends on how the relaxation time changes with energy, and not on its length. The second set of values has scattering in proportion to the density of states, which in doped crystals missed measurements by more, nearly always falling short, and sometimes had the wrong sign. Among undoped semimetals it had the measured sign in CoSi, NbP, NbAs, TaAs and ScAs, but on r²SCAN's bands not in Fe₂VAl.", "Doping only moves the Fermi level in the static crystal's bands, which is crude at 10²¹ per cm³. Phonon drag and polarons are left out, and whether the crystal can be so doped or so heated isn't calculated."], "caution": "Some of these results are doubtful; see the notes after them.", "values": {"seebeck_coefficient_microvolt_per_K": null}, "structure": {"cell": {"a": 4.764, "b": 3.232, "c": 4.888}, "sites": [["Au", "2e", 0.25, 0, 0.1994], ["Cd", "2f", 0.25, 0.5, 0.7048]], "relaxed_in": "r²SCAN", "starting_structure": "a measured one from the Crystallography Open Database"}, "ground_state": {"method": "r²SCAN", "program": "dft", "energy_above_hull_meV_per_atom": 0, "magnetic_order": "none"}, "notes_on_the_results": {"notes": ["The fit to HSE06's levels misses by more than our check allows. The interpolation misses further points by about 36 meV, which is more than our check allows. So the figures are only a guide, and aren't counted as this crystal's values.", "The bands are r²SCAN's, corrected by a fit to HSE06's own levels at 53 k-points. Near the edges the fit misses a point that is left out of it by about 56 meV, on average.", "The bands have an overlap of 6.20 eV, against an overlap of 5.29 eV in r²SCAN with spin–orbit coupling. A narrow gap or an overlap can change much with the method, and these results with it. HSE06 was made self-consistent on a thin k-mesh, which can widen a narrow gap by about 0.05 eV.", "Within 0.3 eV of their top, the valence bands have maxima at a point near k = (0, 0.27, 0.5) (2 valleys) and at the zone-boundary point k = (0, 0.5, 0) (one valley, 0.18 eV lower). Here k is in the reciprocal axes of the conventional cell. Valleys with a barrier of under 15 meV between them count as one.", "BoltzTraP2 interpolated the bands from 625 k-points that symmetry leaves distinct, and misses further points in and around the overlap by about 36 meV.", "If the real crystal has a gap, even HSE06 may leave it too narrow or closed, since the structure was relaxed without one, which can move the bonds that set it.", "The undoped crystal's own electrons and holes change the coefficient by 10 μV/K or more up to 10²⁰ per cm³ at 300 K, up to 10²¹ at 600 K and up to 10²¹ at 900 K, and the second set's often at heavier doping and lower temperature too. Those values hang on the overlap, and on giving electrons and holes the same relaxation time.", "The undoped values hang on the overlap, and the coefficient above all on the assumption that electrons and holes have the same relaxation time. At 600 and 900 K the two sets disagree even in its sign, so the bands alone don't settle it.", "The highest power factor is sought among the dopings of 10¹⁷ to 10²¹ per cm³ that give the coefficient the carriers' own sign, and leave the Fermi level within 0.5 eV of the overlap. At 300, 600 and 900 K it is still rising at one of those limits. At 300, 600 and 900 K its coefficient is under 100 μV/K in size, so the carriers' own conduction of heat would leave a poor thermoelectric."]}, "run_times": {"this_property": ["r²SCAN+SOC single point with band energies, 9 runs (4 atoms, 648 k-points): from 6 s (bands at 50 k-points) to 19 s (bands at 137 k-points) on 16 vCPUs (AMD EPYC), summing to 1.9 min.", "Gaussian-process model of a hybrid's correction to the bands, 4 runs: 1 to 2 s each on 4 vCPUs (Intel Xeon), summing to 5 s.", "HSE06+SOC single point with band energies, 3 runs (4 atoms, 54 k-points, light settings): from 9 s (bands at 1 k-point) to 30 s (bands at 24 k-points) on 16 vCPUs (AMD EPYC), summing to 68 s.", "BoltzTraP2, band interpolation and Boltzmann transport (4 atoms, 13 bands, 625 irreducible k-points): 52 s on 4 vCPUs (Intel Xeon).", "BoltzTraP2, band interpolation and search for valleys (4 atoms, 13 bands, 625 irreducible k-points): 38 s on 4 vCPUs (Intel Xeon).", "Together these used 55 vCPU-minutes."]}}